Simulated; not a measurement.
{"formula": "BaNiNpS3", "space_group": "Cmcm", "property": "band gap", "method": {"name": "HSE06, without phonons or spin–orbit coupling", "program": "The DFT code, with its own PAW data", "known_error": "We have no test on such magnets, and in our tests on four magnetic dioxides of actinides HSE06 missed the measured gap by 0.3 eV on average."}, "notes": ["Spin–orbit coupling, which is left out, splits the 5f bands of neptunium, and may change this gap markedly.", "HSE06 can open a false gap in a magnetic chalcogenide, pnictide or intermetallic compound of V, Cr, Fe, Co or Ni that is really a metal, or make a real gap far too wide: in one of our tests three times the measured one.", "HSE06 with spin–orbit coupling isn't set up here for magnets.", "The remaining notes are on the crystal's structure and ground state.", "A partly filled 5f shell has several states in r²SCAN, and a calculation can end in one that is up to 0.1 eV per atom above the lowest, with another gap and another ranking of the magnetic orders.", "The ground state's moments on neptunium are the spins alone, without the orbital moments that spin–orbit coupling brings. The real moments on neptunium, and their order, may be quite different, or they may vanish.", "r²SCAN puts the filled 5f levels of neptunium too high and the empty ones too low, so the real gap may be much wider than r²SCAN's.", "The ground state's two gaps alone don't show whether spin–orbit coupling has inverted the bands.", "r²SCAN can choose the wrong magnetic order, or give one to a crystal that really has none."], "caution": "The crystal's structure or ground state is in some doubt; see the notes after the results.", "structure": {"cell": {"a": 3.983, "b": 13.446, "c": 10.197}, "sites": [["Ba", "4c", 0, 0.2603, 0.25], ["Ni", "4c", 0, 0.5305, 0.25], ["Np", "4a", 0, 0, 0], ["S", "4c", 0, 0.9402, 0.25], ["S", "8f", 0, 0.3691, 0.5701]], "relaxed_in": "r²SCAN", "starting_structure": "a calculated one from the Alexandria database"}, "values": {"band_gap_eV": 0.26, "gap_type": null, "least_direct_gap_eV": null, "band_gap_with_spin_orbit_eV": null}, "ground_state": {"method": "r²SCAN", "program": "dft", "energy_above_hull_meV_per_atom": 0, "band_gap_eV": 0.12, "band_gap_with_spin_orbit_eV": 0.15, "magnetic_order": "ferrimagnetic", "kind_of_order_is_decided_in_this_method": false}, "notes_on_the_results": {"notes": ["By itself the majority spin has a gap of 0.26 eV, and the minority spin one of 2.03.", "The band edges were sought over the whole zone, but the least direct gap wasn't.", "HSE06's state is the lowest that the DFT code found in a search among other orbitals, spin states and valences, in the ground state's cell and magnetic order.", "It lies 45 meV per atom below the state that HSE06 reaches without a search, which has no gap.", "The search can miss a lower state, and doesn't try orders of the charges or orbitals that need a larger cell.", "The gap is from a k-mesh of 24 points, and changes by under 1% on one of 96.", "The remaining notes are on the crystal's structure and ground state.", "The magnetic order is undecided, since the lowest states are too close to rank with confidence.", "The gap depends on the order: in r²SCAN and on the same k-points, another state, with opposed spins and no net moment, has a gap that is 0.12 eV wider."]}, "run_times": {"this_property": ["HSE06 single point (12 atoms, 24 k-points, spin-polarised): 45 s on 16 vCPUs (Intel Xeon).", "HSE06 search for a lower state of the electrons (12 atoms, 24 k-points, spin-polarised): 7.0 min on 16 vCPUs (Intel Xeon).", "HSE06 single point with a search for the band edges (12 atoms, 24 k-points, spin-polarised): 22 s on 16 vCPUs (Intel Xeon).", "HSE06 single point with a search for the band edges, on a denser k-mesh (12 atoms, 96 k-points, spin-polarised): 81 s on 16 vCPUs (Intel Xeon).", "Together these used 2.5 vCPU-hours."]}}